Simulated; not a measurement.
{"formula": "Na3Ce2YSe6", "space_group": "C2/m", "property": "magnetic ground state among collinear orders", "method": {"name": "r²SCAN+rVV10", "program": "dft", "known_error": "On compounds of Ce, Yb and the actinides in our tests, it told rightly whether a magnet has a net moment or is an antiferromagnet in 29 of 41, and gave moments to 30 of 43 that have no magnetic order. Its competing phases and elements may have used any of our builds. Put on one zero, their energies agreed within 0.13 meV per atom in nine of ten, but about one magnetic run in fifty ended in another state."}, "notes": ["The moments are spins alone, and a site's is that within a sphere whose radius is about 0.4 of its atom's shortest bond.", "r²SCAN leaves the 4f electron of trivalent Ce at the Fermi level, which can make an insulator a metal. A partly filled 4f shell has several states in r²SCAN, and a calculation can end in one that is up to 0.1 eV per atom above the lowest.", "The moment on Ce is the spin alone, without the orbital moment, which opposes the spin and is usually larger."], "caution": "Some of these results are doubtful; see the notes after them.", "structure": {"cell": {"a": 7.341, "b": 12.717, "c": 7.278, "beta": 109.67}, "sites": [["Na", "2a", 0, 0, 0], ["Na", "4g", 0, 0.3324, 0], ["Ce", "4h", 0, 0.1666, 0.5], ["Y", "2d", 0, 0.5, 0.5], ["Se", "4i", 0.255, 0, 0.737], ["Se", "8j", 0.2415, 0.3379, 0.7382]], "relaxed_in": "r²SCAN+rVV10", "starting_structure": "a calculated one from the Alexandria database"}, "values": {"magnetic_order": "antiferromagnetic", "kind_of_order_is_decided_in_this_method": false, "net_moment_μB_per_formula_unit": 0.0, "site_moments_μB": {"Ce": [1.01, -1.01]}, "list_of_orders": [{"order": "the ground state's order (spins opposed in all of the Ce–Ce pairs at 4.24 Å and half at 7.28 Å)", "energy_meV_per_magnetic_atom": -0.4}, {"order": "spins opposed in none of the Ce–Ce pairs at 4.24 Å and all at 7.28 Å", "energy_meV_per_magnetic_atom": 0.0}, {"order": "spins opposed in 2/3 of the Ce–Ce pairs at 4.24 Å and half at 7.28 Å", "energy_meV_per_magnetic_atom": 0.0}, {"order": "parallel spins", "energy_meV_per_magnetic_atom": 0}]}, "ground_state": {"method": "r²SCAN+rVV10", "program": "dft", "energy_above_hull_meV_per_atom": 3}, "notes_on_the_results": {"notes": ["By their coarse meshes of k-points, the list's energies can be several meV off.", "The lowest orders that were compared lie within 1 meV per magnetic atom of each other, so in this method the crystal would order only below about 10 K, if at all, unless other pairs of spins couple more strongly.", "The magnetic order is undecided, since the lowest states are too close to rank with confidence. One of them has a net moment of 2.0 μB per formula unit, and the values are for another. Spins are opposed in all of the Ce–Ce pairs at 4.24 Å. The spins form alternating (010) layers, 2.1 to 4.2 Å apart.", "This is the lowest state found from 13 collinear starts. The list's distances and energies, per Ce, are from rougher runs with fewer k-points, on the structure relaxed from parallel spins. With the full k-points, and relaxed only where that promised a gain, this state lies 0.4 meV per Ce below parallel spins. Relaxing this order promised next to no gain, so its structure is the one to which the parallel start relaxed. The gap depends on the order: in r²SCAN+rVV10 and on the same k-points, another state, with a net moment of 2.0 μB per formula unit, has a gap that is 0.12 eV narrower. The list leaves out further states, from 0.0 up.", "Beside the open 4f shell of trivalent Ce, the gap in r²SCAN+rVV10 usually opens at the 4f levels, and one of this size was typically a third of HSE06's in our tests."]}}